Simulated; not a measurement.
{"formula": "Mn3Al10", "space_group": "P6_3/mmc", "property": "lattice thermal conductivity", "of": {"temperature_K": 600}, "method": {"name": "the phonons' Boltzmann equation with three-phonon, four-phonon and isotope scattering but none by electrons or spins, and wave-like tunnelling between branches, on forces from r²SCAN", "program": "The DFT code, phono3py 4.13 and FourPhonon 1.3, with our own scripts for the force constants", "known_error": "In our test on six metals, against the lattice's part in published calculations that have the electrons' scattering, three came within 15% and three were about 2 to 4 times too high, and four carbides and nitrides that we checked for their high values were 4 to 9 times too high."}, "notes": ["The conductivity is a mean over directions, for the perfect lattice as it is at 0 K, whether or not that survives to this temperature.", "The force constants were fitted to the forces in 46 randomly displaced supercells, without the long-range forces of Born charges, which need a gap.", "The forces are those of the antiferromagnetic state that was calculated, at 0 K. Heat that the spins carry is left out, and so is their scattering of phonons. That scattering would lower the lattice's part, above all where the spins are disordered.", "In r²SCAN the crystal has no gap, or one of under 0.1 eV. Heat that electrons carry, which is most of a good metal's, is left out, and so is their scattering of phonons. In our test, InAs, InSb and black phosphorus, whose calculated gaps are under 0.1 eV, came within 13% of their measured conductivities. Cu, TiC and θ-TaN came within 15% of the lattice's part in published calculations that have that scattering, but W was 4 times as high. Al was about 2 to 3.5 times as high as published even without it. TiN, HfN, TaC and NbC, which were checked for their high values, were 4 to 9 times as high as published lattice parts.", "The strongest bonds set the cubic forces' share, which says little of a loosely held atom.", "The carriers' medians are weighted by the heat that each mode carries, and that of the free path needn't be the product of the other two. These medians follow whichever modes still carry the heat, so more scattering can raise them.", "Branches are counted from the lowest at each wavevector.", "The phonons' mesh has 245 wavevectors, and a listed mode's share of the heat is that of all its equivalent wavevectors together. The modes nearest Γ also stand for the longer waves that the mesh misses, so their shares, and those of the lowest frequencies, depend on the mesh.", "Tunnelling between branches is in the conductivity, and is left out of the shares of the heat and of the medians. Tunnelling isn't calculated again for any figure in grains, with one isotope or without four-phonon scattering.", "The grains' walls are taken to scatter every phonon.", "The heat capacity and the diffusivity too are the vibrations' alone.", "The supercells' electrons are smeared by 0.2 eV, which weakens any anomaly that comes from the Fermi surface.", "Wavevectors q are in the reciprocal axes of the conventional cell.", "The remaining notes are on the crystal's structure and ground state.", "r²SCAN can give a metal moments that are too large, or that the real one lacks, and can choose the wrong order."], "structure": {"cell": {"a": 7.517, "c": 7.863}, "sites": [["Mn", "6h", 0.1173, 0.2346, 0.25], ["Al", "2a", 0, 0, 0], ["Al", "6h", 0.4574, 0.9148, 0.25], ["Al", "12k", 0.2041, 0.4082, 0.5632]], "relaxed_in": "r²SCAN", "starting_structure": "a calculated one from the Materials Project"}, "values": {"conductivity_W_per_m_K": 3.0, "conductivity_by_axis_W_per_m_K": {"a": 3.0, "b": 3.0, "c": 3.0}, "isotopically_pure_conductivity_W_per_m_K": 3.0, "conductivity_in_100_nm_grains_W_per_m_K": 2.6, "lattice_thermal_diffusivity_mm2_per_s": 1.1, "isochoric_heat_capacity_MJ_per_m3_K": 2.71, "heat_carriers": {"median_free_path_nm": 13, "median_speed_km_per_s": 4.0, "median_lifetime_ps": 3.0, "percent_of_heat_capacity_that_carries_half_the_heat": 0.78}, "frequency_below_which_heat_is_carried_cm-1": {"50%": 88, "90%": 200}, "percent_of_heat_by_frequency_cm-1": {"0 to 50": 16, "50 to 75": 20, "75 to 100": 20, "100 to 125": 18, "125 to 150": 6, "150 to 175": 7, "175 to 200": 4, "200 to 225": 3, "225 to 250": 2, "over 250": 4}, "percent_of_heat_by_branch": {"1": 20, "2": 21, "3": 30, "4": 3, "5": 5, "6": 2, "7 to 78": 21}, "modes_that_carry_the_most_heat": [{"branch": 3, "at": "q = (1/7, 0, 0)", "equivalent_wavevectors": 6, "frequency_cm-1": 54, "speed_km_per_s": 7.3, "lifetime_ps": 9.3, "percent_of_heat": 8.5}, {"branch": 3, "at": "q = (1/7, 0, 1/5)", "equivalent_wavevectors": 12, "frequency_cm-1": 77, "speed_km_per_s": 6.6, "lifetime_ps": 4.7, "percent_of_heat": 7.0}, {"branch": 1, "at": "q = (1/7, 0, 0)", "equivalent_wavevectors": 6, "frequency_cm-1": 32, "speed_km_per_s": 4.2, "lifetime_ps": 12, "percent_of_heat": 3.8}, {"branch": 3, "at": "q = (1/7, 1/7, 1/5)", "equivalent_wavevectors": 12, "frequency_cm-1": 105, "speed_km_per_s": 6.2, "lifetime_ps": 3.4, "percent_of_heat": 3.5}, {"branch": 2, "at": "q = (1/7, 0, 1/5)", "equivalent_wavevectors": 12, "frequency_cm-1": 49, "speed_km_per_s": 4.2, "lifetime_ps": 5.1, "percent_of_heat": 3.1}, {"branch": 2, "at": "q = (1/7, 0, 0)", "equivalent_wavevectors": 6, "frequency_cm-1": 32, "speed_km_per_s": 4.3, "lifetime_ps": 9.8, "percent_of_heat": 3.1}, {"branch": 1, "at": "q = (1/7, 0, 1/5)", "equivalent_wavevectors": 12, "frequency_cm-1": 48, "speed_km_per_s": 4.1, "lifetime_ps": 5.2, "percent_of_heat": 3.0}, {"branch": 3, "at": "q = (2/7, 0, 1/5)", "equivalent_wavevectors": 12, "frequency_cm-1": 116, "speed_km_per_s": 5.9, "lifetime_ps": 2.6, "percent_of_heat": 2.3}], "heat_capacity_weighted_anharmonic_linewidth_percent_of_frequency": 2.0, "cubic_forces_at_classical_thermal_displacements_percent_of_harmonic": 21, "four_phonon_percent_of_heat_carrying_phonons_scattering": 10, "tunnelling_percent_of_conductivity": 16}, "ground_state": {"method": "r²SCAN", "program": "dft", "energy_above_hull_meV_per_atom": 0, "magnetic_order": "antiferromagnetic"}, "notes_on_the_results": {"notes": ["The conductivity would be 12% higher without four-phonon scattering, and unchanged in the relaxation-time approximation.", "Our own correction for the longest sound waves, which phono3py's mesh samples poorly, gives 12% of the conductivity.", "A separate calculation of its harmonic spectrum, by frozen waves, found no imaginary mode at its own wavevectors."]}, "run_times": {"this_property": ["Drawing of randomly displaced supercells: 2 s on 4 vCPUs (AMD EPYC).", "r²SCAN single point, 48 runs (spin-polarised): from 4.2 min (78 atoms, 24 k-points) to 32 min (130 atoms, 18 k-points) on 16 vCPUs, summing to 9.9 h.", "r²SCAN single point, 2 runs (130 atoms, 32 k-points, spin-polarised): 14 to 18 min each on 32 vCPUs (AMD EPYC).", "phono3py and FourPhonon, phonon Boltzmann transport with three-phonon scattering and randomly sampled four-phonon processes, after a fit of force constants to given forces (26 atoms, 245 three-phonon q-points): 3.0 min on 16 vCPUs (AMD EPYC).", "Together these used 176 vCPU-hours."]}}